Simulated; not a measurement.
{"formula": "Mg2Ga", "space_group": "P-62c", "property": "electron–phonon coupling and superconductivity", "method": {"name": "Harmonic phonons and their coupling to the electrons by linear response in r²SCAN, without spin–orbit coupling, and then the isotropic Eliashberg equations, with an assumed μ* of 0.13, the conventional value (arXiv:cond-mat/9604124), which we take at the phonons' root mean square energy", "program": "dft", "known_error": "In our tests on 39 superconductors it gave 0.3 to 5.5 times the measured transition temperature, and typically 1.3 times, on 20 its λ was typically 1.5 times the value inferred from experiment, and a few metals that hardly superconduct, or don't, got transitions of up to 12 K."}, "notes": ["The mesh of phonons stands for a supercell 14 Å wide. The electrons' smearing of 0.4 eV, with which the phonons were calculated, can hide a weak charge-density wave. For the sums over the Fermi surface, the phonons and their coupling were interpolated onto a much denser mesh.", "Our own script gets the gap at 0 K, which is Δ and not 2Δ, from the isotropic transition by Mitrović's fit, the coherence length from that gap, and the penetration depth from λ and the plasma energy, as means over directions for a crystal without defects."], "caution": "Some of these results are doubtful; see the notes after them.", "structure": {"cell": {"a": 7.718, "c": 6.869}, "sites": [["Mg", "6g", 0.2777, 0, 0], ["Mg", "6h", 0.0219, 0.6269, 0.25], ["Ga", "2b", 0, 0, 0.25], ["Ga", "4f", "1/3", "2/3", 0.5347]], "relaxed_in": "r²SCAN", "starting_structure": "a measured one from the Crystallography Open Database"}, "values": {"electron_phonon_coupling_lambda": 0.46, "lambda_by_the_element_that_moves": {"Mg": 0.21, "Ga": 0.25}, "three_lowest_branches_share_of_lambda_percent": 29, "most_strongly_coupled_share_of_the_zone_that_gives_half_of_lambda_percent": 40, "superconducting_temperature_K": 0.49, "superconducting_temperature_at_other_mu_star_K": {"0.10": 0.94, "0.16": 0.22}, "superconducting_temperature_anisotropic_K": 0.68, "superconducting_temperature_by_mcmillans_formula_K": 0.63, "superconducting_temperature_by_allen_and_dynes_formula_K": 0.64, "superconducting_gap_meV": 0.074, "london_penetration_depth_nm": 57, "coherence_length_nm": 1300, "sommerfeld_coefficient_with_phonon_enhancement_mJ_per_K2_per_mol_of_formula_units": 3.0, "states_of_both_spins_at_fermi_level_per_eV_per_atom": 0.29, "plasma_energy_eV": 4.2, "root_mean_square_fermi_speed_1e6_m_per_s": 0.67, "coupling_weighted_logarithmic_mean_phonon_energy_meV": 11, "coupling_weighted_root_mean_square_phonon_energy_meV": 17, "lambda_times_mean_square_phonon_energy_meV2": 140, "phonon_energy_below_which_half_of_lambda_lies_meV": 12, "highest_phonon_energy_meV": 35}, "ground_state": {"method": "r²SCAN", "program": "dft", "energy_above_hull_meV_per_atom": 0, "magnetic_order": "none"}, "notes_on_the_results": {"notes": ["The anisotropic transition temperature is from equations that let the gap vary over the Fermi surface, and follow the density of states away from the Fermi level. At a quarter of that temperature, the middle 90% of the states at the Fermi level have gaps of 0.058 to 0.149 meV, a spread of 108% of their mean. With a transition under 1 K, that spread is unsure, and isn't among the values.", "With an eighth of the points on the mesh for the Fermi surface, λ comes out 3% lower, and the transition within 0.1 K. The full mesh's density of states is within 3% of the converged one. The phonons' own mesh wasn't refined."]}, "run_times": {"this_property": ["r²SCAN single point (18 atoms, 36 k-points): 18 s on 4 vCPUs (Intel Xeon).", "r²SCAN single point (18 atoms, 392 k-points): 12 s on 16 vCPUs (AMD EPYC).", "r²SCAN relaxation (18 atoms, 150 k-points, 5 steps): 14 s on 16 vCPUs (AMD EPYC).", "r²SCAN DFPT electron–phonon coupling with its ground state, Boltzmann resistivity and Eliashberg equations (18 atoms, 4×4×4 k-mesh, 2×2×2 q-mesh, 12×12×12 fine k- and q-mesh): 23 min on 60 vCPUs (Intel Xeon).", "Together these used 23 vCPU-hours."]}}